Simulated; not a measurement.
{"formula": "VO2F", "space_group": "Cc", "property": "electronic permittivity and Born charges", "method": {"name": "HSE06 perturbation theory, with the ions held, on the structure from r²SCAN", "program": "dft", "known_error": "In our tests of HSE06 on 19 crystals without moments, the electronic permittivity was typically 2% from the measured one, and at worst 35% too low."}, "notes": ["The indices and the reflectance, at normal incidence, hold well below the gap and above the vibrations, and the polarisability is by Clausius and Mossotti's relation. A single permittivity is a mean over directions, and the single index and the reflectance follow from the mean electronic permittivity. The principal indices are listed lowest first, and the birefringence is their spread.", "Tensors have x along a and y in the plane of a and b, and a Born tensor is that of the atom at its site's listed position, with a row for each direction of the field. An element's sites are numbered in the structure's order.", "The structure's stability wasn't tested in HSE06.", "The remaining notes are on the crystal's structure and ground state.", "The gap in r²SCAN is typically 20 to 30% too narrow, by our tests."], "structure": {"cell": {"a": 8.98, "b": 4.993, "c": 5.162, "beta": 122.59}, "sites": [["V", "4a", 0, 0.2336, 0], ["O", "4a", -0.0011, 0.0371, 0.7016], ["O", "4a", 0.2006, 0.3321, 0.1955], ["F", "4a", 0.4137, 0.0355, 0.6915]], "relaxed_in": "r²SCAN", "starting_structure": "a calculated one from the Materials Project"}, "values": {"electronic_permittivity": 4.34, "refractive_index": 2.08, "principal_refractive_indices": [1.894, 2.024, 2.313], "birefringence": 0.418, "reflectance_below_the_gap": 0.124, "electronic_polarisability_Å3_per_formula_unit": 6.14, "electronic_permittivity_tensor": [[4.22, 0, -0.84], [0, 4.1, 0], [-0.84, 0, 4.72]], "born_charges_e": [{"site": "V", "mean": 6.02, "tensor": [[5.65, 1.05, -1.61], [-0.57, 5.95, 0.31], [-1.63, -0.16, 6.46]]}, {"site": "O1", "mean": -2.9, "tensor": [[-2.07, 2.28, 2.18], [1.17, -2.87, -1.83], [1.98, -3.06, -3.75]]}, {"site": "O2", "mean": -1.58, "tensor": [[-2.42, -0.41, -1.11], [-0.93, -1.0, -0.68], [-0.86, -0.22, -1.32]]}, {"site": "F", "mean": -1.54, "tensor": [[-1.15, -0.59, 0.54], [-0.78, -2.08, 1.1], [0.5, 0.79, -1.39]]}]}, "ground_state": {"method": "r²SCAN", "program": "dft", "energy_above_hull_meV_per_atom": 4, "magnetic_order": "none"}, "run_times": {"this_property": ["HSE06 single point (8 atoms, 48 k-points): 12 s on 16 vCPUs (AMD EPYC).", "HSE06 DFPT permittivity and Born charges with their ground state (8 atoms, 48 k-points, further k-points of its own for the field's response): 45 s on 16 vCPUs (AMD EPYC).", "Together these used 15 vCPU-minutes."]}}